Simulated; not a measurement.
{"formula": "Ba2La3Si3O12F", "space_group": "P6_3/m", "property": "infrared spectrum", "method": {"name": "r²SCAN, from the harmonic vibrations at Γ and the Born charges", "program": "dft", "known_error": "In our tests of r²SCAN on 200 measured infrared and Raman lines of 41 crystals, half of the frequencies were within 1.6% and nine in ten within 7%, soft ones worst, but no intensity was compared with a measurement."}, "notes": ["By symmetry, the optical modes are 12Ag + 8E1g + 13E2g, seen in Raman spectra alone; 8Au + 12E1u, seen in infrared spectra alone; and 9Bg + 12Bu + 8E2u, seen in neither.", "Only a few kinds of bond are examined in naming a mode's motion, so it may also stretch others.", "The lines are at their harmonic, transverse frequencies. Stability away from Γ wasn't calculated. Intensities are areas, averaged over directions and for a mole of the formula as it's written. A relative one has the largest as 100, and is null where symmetry forbids the line. Brackets give the direction of the field that is absorbed. Only the main shares of the kinetic energy are given.", "The remaining notes are on the crystal's structure and ground state.", "The gap in r²SCAN is typically 20 to 30% too narrow, by our tests."], "structure": {"cell": {"a": 9.937, "c": 7.395}, "sites": [["Ba", "4f", "1/3", "2/3", 0.0029], ["La", "6h", 0.2566, 0.0071, 0.25], ["Si", "6h", 0.0193, 0.638, 0.25], ["O", "6h", 0.0906, 0.5211, 0.25], ["O", "6h", 0.457, 0.2882, 0.25], ["O", "12i", 0.0866, 0.7555, 0.0752], ["F", "2a", 0, 0, 0.25]], "relaxed_in": "r²SCAN", "starting_structure": "a calculated one from the Open Quantum Materials Database"}, "values": {"infrared_active_lines": 20, "strongest_line_cm-1": 905, "its_intensity_km_per_mol": 5169, "total_intensity_km_per_mol": 15095, "highest_polar_longitudinal_frequency_cm-1": 984, "lines": [{"frequency_cm-1": 64, "symmetry": "E1g", "relative_intensity": null, "raman_active": true, "kinetic_energy": "Ba 63%, O 18%, La 16%"}, {"frequency_cm-1": 66, "symmetry": "E2g", "relative_intensity": null, "raman_active": true, "kinetic_energy": "Ba 50%, La 36%"}, {"frequency_cm-1": 81, "symmetry": "E2u", "relative_intensity": null, "raman_active": false, "kinetic_energy": "Ba 91%"}, {"frequency_cm-1": 83, "symmetry": "Bg", "relative_intensity": null, "raman_active": false, "kinetic_energy": "Ba 69%, O 20%"}, {"frequency_cm-1": 86, "symmetry": "E1u (⊥ c)", "relative_intensity": 1, "raman_active": false, "kinetic_energy": "La 47%, Ba 26%, O 19%"}, {"frequency_cm-1": 86, "symmetry": "E1g", "relative_intensity": null, "raman_active": true, "kinetic_energy": "La 68%, Ba 21%"}, {"frequency_cm-1": 93, "symmetry": "Au (∥ c)", "relative_intensity": 2, "raman_active": false, "kinetic_energy": "F 71%, O 20%"}, {"frequency_cm-1": 96, "symmetry": "E2g", "relative_intensity": null, "raman_active": true, "kinetic_energy": "La 66%"}, {"frequency_cm-1": 99, "symmetry": "Au (∥ c)", "relative_intensity": 0, "raman_active": false, "kinetic_energy": "Ba 54%, La 35%"}, {"frequency_cm-1": 109, "symmetry": "Ag", "relative_intensity": null, "raman_active": true, "kinetic_energy": "La 80%"}, {"frequency_cm-1": 110, "symmetry": "Bg", "relative_intensity": null, "raman_active": false, "kinetic_energy": "F 51%, La 22%, Ba 18%"}, {"frequency_cm-1": 112, "symmetry": "E2u", "relative_intensity": null, "raman_active": false, "kinetic_energy": "La 78%"}, {"frequency_cm-1": 124, "symmetry": "Bu", "relative_intensity": null, "raman_active": false, "kinetic_energy": "La 74%, O 15%"}, {"frequency_cm-1": 130, "symmetry": "Bu", "relative_intensity": null, "raman_active": false, "kinetic_energy": "La 88%"}, {"frequency_cm-1": 130, "symmetry": "Ag", "relative_intensity": null, "raman_active": true, "kinetic_energy": "La 42%, Ba 34%, O 18%"}, {"frequency_cm-1": 134, "symmetry": "Bg", "relative_intensity": null, "raman_active": false, "kinetic_energy": "La 62%, O 29%"}, {"frequency_cm-1": 139, "symmetry": "E1u (⊥ c)", "relative_intensity": 4, "raman_active": false, "kinetic_energy": "Ba 43%, La 40%"}, {"frequency_cm-1": 147, "symmetry": "E1g", "relative_intensity": null, "raman_active": true, "kinetic_energy": "O 82%", "motion": "turns SiO₄ groups"}, {"frequency_cm-1": 151, "symmetry": "E2g", "relative_intensity": null, "raman_active": true, "kinetic_energy": "La 46%, Ba 27%, O 23%"}, {"frequency_cm-1": 152, "symmetry": "Ag", "relative_intensity": null, "raman_active": true, "kinetic_energy": "Ba 49%, La 47%"}, {"frequency_cm-1": 157, "symmetry": "Au (∥ c)", "relative_intensity": 0, "raman_active": false, "kinetic_energy": "O 79%, F 18%", "motion": "turns SiO₄ groups"}, {"frequency_cm-1": 162, "symmetry": "Bu", "relative_intensity": null, "raman_active": false, "kinetic_energy": "Ba 74%"}, {"frequency_cm-1": 174, "symmetry": "E2g", "relative_intensity": null, "raman_active": true, "kinetic_energy": "O 55%, Si 19%, La 17%", "motion": "shifts SiO₄ groups"}, {"frequency_cm-1": 181, "symmetry": "Au (∥ c)", "relative_intensity": 28, "raman_active": false, "kinetic_energy": "O 52%, Si 20%", "motion": "shifts SiO₄ groups"}, {"frequency_cm-1": 185, "symmetry": "E1g", "relative_intensity": null, "raman_active": true, "kinetic_energy": "O 63%, Si 26%", "motion": "shifts SiO₄ groups"}, {"frequency_cm-1": 185, "symmetry": "E1u (⊥ c)", "relative_intensity": 32, "raman_active": false, "kinetic_energy": "O 46%, La 38%", "motion": "shifts SiO₄ groups"}, {"frequency_cm-1": 186, "symmetry": "Bg", "relative_intensity": null, "raman_active": false, "kinetic_energy": "O 49%, F 26%"}, {"frequency_cm-1": 192, "symmetry": "E2u", "relative_intensity": null, "raman_active": false, "kinetic_energy": "O 88%", "motion": "turns SiO₄ groups"}, {"frequency_cm-1": 194, "symmetry": "E2u", "relative_intensity": null, "raman_active": false, "kinetic_energy": "O 69%, Si 19%", "motion": "shifts SiO₄ groups"}, {"frequency_cm-1": 202, "symmetry": "Bu", "relative_intensity": null, "raman_active": false, "kinetic_energy": "O 67%, Si 21%", "motion": "shifts SiO₄ groups"}, {"frequency_cm-1": 212, "symmetry": "Ag", "relative_intensity": null, "raman_active": true, "kinetic_energy": "O 48%, La 25%"}, {"frequency_cm-1": 215, "symmetry": "Bg", "relative_intensity": null, "raman_active": false, "kinetic_energy": "O 75%", "motion": "stretches La–O"}, {"frequency_cm-1": 217, "symmetry": "Bu", "relative_intensity": null, "raman_active": false, "kinetic_energy": "O 75%", "motion": "stretches La–O"}, {"frequency_cm-1": 222, "symmetry": "E1u (⊥ c)", "relative_intensity": 30, "raman_active": false, "kinetic_energy": "O 42%, F 24%, La 20%"}, {"frequency_cm-1": 225, "symmetry": "E2g", "relative_intensity": null, "raman_active": true, "kinetic_energy": "O 57%, F 20%, La 20%"}, {"frequency_cm-1": 229, "symmetry": "Ag", "relative_intensity": null, "raman_active": true, "kinetic_energy": "O 70%, Si 28%", "motion": "shifts SiO₄ groups"}, {"frequency_cm-1": 234, "symmetry": "E1u (⊥ c)", "relative_intensity": 0, "raman_active": false, "kinetic_energy": "O 75%", "motion": "turns SiO₄ groups"}, {"frequency_cm-1": 237, "symmetry": "E2g", "relative_intensity": null, "raman_active": true, "kinetic_energy": "O 56%, Si 18%, F 15%"}, {"frequency_cm-1": 241, "symmetry": "E1g", "relative_intensity": null, "raman_active": true, "kinetic_energy": "O 96%", "motion": "turns SiO₄ groups"}, {"frequency_cm-1": 244, "symmetry": "E2u", "relative_intensity": null, "raman_active": false, "kinetic_energy": "O 96%", "motion": "turns SiO₄ groups"}, {"frequency_cm-1": 254, "symmetry": "Bg", "relative_intensity": null, "raman_active": false, "kinetic_energy": "O 81%", "motion": "turns SiO₄ groups"}, {"frequency_cm-1": 254, "symmetry": "Au (∥ c)", "relative_intensity": 0, "raman_active": false, "kinetic_energy": "O 98%", "motion": "turns SiO₄ groups"}, {"frequency_cm-1": 260, "symmetry": "Ag", "relative_intensity": null, "raman_active": true, "kinetic_energy": "O 91%", "motion": "turns SiO₄ groups"}, {"frequency_cm-1": 261, "symmetry": "Bu", "relative_intensity": null, "raman_active": false, "kinetic_energy": "O 70%, Si 23%", "motion": "shifts SiO₄ groups"}, {"frequency_cm-1": 284, "symmetry": "E2g", "relative_intensity": null, "raman_active": true, "kinetic_energy": "F 57%, O 29%", "motion": "stretches La–F"}, {"frequency_cm-1": 294, "symmetry": "E1u (⊥ c)", "relative_intensity": 5, "raman_active": false, "kinetic_energy": "F 59%, O 33%", "motion": "stretches La–F"}, {"frequency_cm-1": 345, "symmetry": "Bg", "relative_intensity": null, "raman_active": false, "kinetic_energy": "O 98%", "motion": "bends SiO₄ groups"}, {"frequency_cm-1": 346, "symmetry": "E2u", "relative_intensity": null, "raman_active": false, "kinetic_energy": "O 97%", "motion": "bends SiO₄ groups"}, {"frequency_cm-1": 358, "symmetry": "E1g", "relative_intensity": null, "raman_active": true, "kinetic_energy": "O 99%", "motion": "bends SiO₄ groups"}, {"frequency_cm-1": 387, "symmetry": "Ag", "relative_intensity": null, "raman_active": true, "kinetic_energy": "O 99%", "motion": "bends SiO₄ groups"}, {"frequency_cm-1": 393, "symmetry": "Au (∥ c)", "relative_intensity": 0, "raman_active": false, "kinetic_energy": "O 98%", "motion": "bends SiO₄ groups"}, {"frequency_cm-1": 410, "symmetry": "E2g", "relative_intensity": null, "raman_active": true, "kinetic_energy": "O 96%", "motion": "bends SiO₄ groups"}, {"frequency_cm-1": 434, "symmetry": "E1u (⊥ c)", "relative_intensity": 2, "raman_active": false, "kinetic_energy": "O 94%", "motion": "bends SiO₄ groups"}, {"frequency_cm-1": 434, "symmetry": "Bu", "relative_intensity": null, "raman_active": false, "kinetic_energy": "O 96%", "motion": "bends SiO₄ groups"}, {"frequency_cm-1": 471, "symmetry": "E2u", "relative_intensity": null, "raman_active": false, "kinetic_energy": "O 77%, Si 23%", "motion": "bends SiO₄ groups"}, {"frequency_cm-1": 477, "symmetry": "Au (∥ c)", "relative_intensity": 14, "raman_active": false, "kinetic_energy": "O 73%, Si 27%", "motion": "bends SiO₄ groups"}, {"frequency_cm-1": 497, "symmetry": "E1g", "relative_intensity": null, "raman_active": true, "kinetic_energy": "O 77%, Si 23%", "motion": "bends SiO₄ groups"}, {"frequency_cm-1": 500, "symmetry": "E1u (⊥ c)", "relative_intensity": 6, "raman_active": false, "kinetic_energy": "O 72%, Si 27%", "motion": "bends SiO₄ groups"}, {"frequency_cm-1": 504, "symmetry": "E2g", "relative_intensity": null, "raman_active": true, "kinetic_energy": "O 71%, Si 28%", "motion": "bends SiO₄ groups"}, {"frequency_cm-1": 514, "symmetry": "Bg", "relative_intensity": null, "raman_active": false, "kinetic_energy": "O 85%", "motion": "bends SiO₄ groups"}, {"frequency_cm-1": 516, "symmetry": "E1u (⊥ c)", "relative_intensity": 16, "raman_active": false, "kinetic_energy": "O 77%, Si 22%", "motion": "bends SiO₄ groups"}, {"frequency_cm-1": 516, "symmetry": "Ag", "relative_intensity": null, "raman_active": true, "kinetic_energy": "O 74%, Si 25%", "motion": "bends SiO₄ groups"}, {"frequency_cm-1": 518, "symmetry": "Bu", "relative_intensity": null, "raman_active": false, "kinetic_energy": "O 81%, Si 17%", "motion": "bends SiO₄ groups"}, {"frequency_cm-1": 539, "symmetry": "Ag", "relative_intensity": null, "raman_active": true, "kinetic_energy": "O 77%, Si 20%", "motion": "bends SiO₄ groups"}, {"frequency_cm-1": 548, "symmetry": "Bu", "relative_intensity": null, "raman_active": false, "kinetic_energy": "O 74%, Si 25%", "motion": "bends SiO₄ groups"}, {"frequency_cm-1": 548, "symmetry": "E2g", "relative_intensity": null, "raman_active": true, "kinetic_energy": "O 81%, Si 18%", "motion": "bends SiO₄ groups"}, {"frequency_cm-1": 833, "symmetry": "Bu", "relative_intensity": null, "raman_active": false, "kinetic_energy": "O 99%", "motion": "stretches Si–O symmetrically"}, {"frequency_cm-1": 835, "symmetry": "E1u (⊥ c)", "relative_intensity": 0, "raman_active": false, "kinetic_energy": "O 99%", "motion": "stretches Si–O symmetrically"}, {"frequency_cm-1": 836, "symmetry": "Ag", "relative_intensity": null, "raman_active": true, "kinetic_energy": "O 99%", "motion": "stretches Si–O symmetrically"}, {"frequency_cm-1": 842, "symmetry": "E2g", "relative_intensity": null, "raman_active": true, "kinetic_energy": "O 99%", "motion": "stretches Si–O symmetrically"}, {"frequency_cm-1": 842, "symmetry": "Au (∥ c)", "relative_intensity": 49, "raman_active": false, "kinetic_energy": "O 58%, Si 42%", "motion": "stretches Si–O antisymmetrically"}, {"frequency_cm-1": 848, "symmetry": "E1g", "relative_intensity": null, "raman_active": true, "kinetic_energy": "O 57%, Si 43%", "motion": "stretches Si–O antisymmetrically"}, {"frequency_cm-1": 856, "symmetry": "E2u", "relative_intensity": null, "raman_active": false, "kinetic_energy": "O 57%, Si 43%", "motion": "stretches Si–O antisymmetrically"}, {"frequency_cm-1": 868, "symmetry": "Bg", "relative_intensity": null, "raman_active": false, "kinetic_energy": "O 55%, Si 45%", "motion": "stretches Si–O antisymmetrically"}, {"frequency_cm-1": 889, "symmetry": "E2g", "relative_intensity": null, "raman_active": true, "kinetic_energy": "O 54%, Si 46%", "motion": "stretches Si–O antisymmetrically"}, {"frequency_cm-1": 891, "symmetry": "Ag", "relative_intensity": null, "raman_active": true, "kinetic_energy": "O 54%, Si 46%", "motion": "stretches Si–O antisymmetrically"}, {"frequency_cm-1": 894, "symmetry": "Bu", "relative_intensity": null, "raman_active": false, "kinetic_energy": "O 57%, Si 43%", "motion": "stretches Si–O antisymmetrically"}, {"frequency_cm-1": 905, "symmetry": "E1u (⊥ c)", "relative_intensity": 100, "raman_active": false, "kinetic_energy": "O 55%, Si 45%", "motion": "stretches Si–O antisymmetrically"}, {"frequency_cm-1": 933, "symmetry": "Ag", "relative_intensity": null, "raman_active": true, "kinetic_energy": "O 54%, Si 45%", "motion": "stretches Si–O antisymmetrically"}, {"frequency_cm-1": 936, "symmetry": "E2g", "relative_intensity": null, "raman_active": true, "kinetic_energy": "O 54%, Si 46%", "motion": "stretches Si–O antisymmetrically"}, {"frequency_cm-1": 953, "symmetry": "E1u (⊥ c)", "relative_intensity": 1, "raman_active": false, "kinetic_energy": "O 55%, Si 45%", "motion": "stretches Si–O antisymmetrically"}, {"frequency_cm-1": 972, "symmetry": "Bu", "relative_intensity": null, "raman_active": false, "kinetic_energy": "O 53%, Si 47%", "motion": "stretches Si–O antisymmetrically"}]}, "ground_state": {"method": "r²SCAN", "program": "dft", "energy_above_hull_meV_per_atom": 0, "magnetic_order": "none"}, "notes_on_the_results": {"notes": ["The Born charges, as means over directions and each element's atoms, are 2.69 for Ba, 4.12 for La, 3.04 for Si, −2.12 for O and −1.48 for F. A line's dipole needn't follow from the mean Born charges, since their principal values run from −3.02 to −1.48 for O and from −1.87 to −0.69 for F."]}, "run_times": {"this_property": ["r²SCAN DFPT Γ-point phonons, permittivity and Born charges with their ground state (42 atoms, 3×3×3 k-mesh, further k-points of its own for the field's response): 2.7 min on 16 vCPUs (AMD EPYC)."]}}